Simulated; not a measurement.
{"material": "amorphous Sb₃₁As₁₆Te₅₃", "family": "selector and phase-change alloys", "design": {"base": "Te", "second": "As", "second_percent": 16, "third": "Sb", "third_percent": 31, "fourth": null, "fourth_percent": 0}, "nominal_atomic_percent": {"As": 16.0, "Sb": 31.0, "Te": 53.0}, "method": "One cell of this glass, which learned potentials quenched from the melt and DFT then relaxed. One cell's values scatter about the glass's. The melts were cooled under a load, which was chosen to bring six trial glasses near their measured densities. So fast a quench leaves more disorder than a real glass has, and the composition may really crystallise or unmix. VASP then calculated the cells in r²SCAN+rVV10 at one k-point, without spin. A cell counts as relaxed if no force is over 0.15 eV/Å. A learned potential proposes how the ions follow a strain or a field, and directions in which it slides are pinned. That can leave one cell's modulus a fifth too high. The moduli are Voigt's averages, an upper bound. Neighbours are counted within 0.4 Å of the sum of their covalent radii but not across four-membered rings, and their means are over the atoms. The mean bond length averages each kind of bond's median. The formation energy is from the elements' crystals and molecules, whose runs had their own cutoff and k-meshes, with no correction. The electrons' responses are plain r²SCAN's. The spectrum is of independent electrons on a finer mesh, with the empty bands raised by HSE06's shift. Tauc's line is fitted where α is 100,000 to 400,000 per cm. The index is at 1550 nm, from that spectrum alone. The index leaves out the defects' absorption, below the Tauc gap or under 0.25 eV in r²SCAN. A nearly gapless cell's index can be a fifth from the others'.", "check_against_measurements": {"summary": "Against measurements on chalcogenide films and glasses, this method's mean error, and its root-mean-square error in a change, were: density 3% low and 4% (32 cases, and 1 with no value); Young's modulus 14% low and 20% (32 cases); index 7% high and 11% (18 cases); dielectric constant κ 4% high and 24% (8 cases, and 2 with no value); Tauc gap 22% low and 29% (27 cases). Over amorphous materials of all sorts, they were 1% high and 2% for 50 bond lengths, and 1% high and 13% for 53 coordination numbers. Between like materials the Tauc gap did no better than predicting no change. There were too few cases to judge dielectric constant κ. No formation energy or thermal conductivity was compared.", "properties": {"density": {"bar": "met", "least_change_taken_as_resolved": "10%"}, "Young's modulus": {"bar": "missed, with an error in a change of 20%, against a bar of 13% and 44% for predicting no change", "least_change_taken_as_resolved": "22%"}, "refractive index": {"bar": "missed, with an error in a change of 11%, against a bar of 3.5% and 22% for predicting no change", "least_change_taken_as_resolved": "13%"}, "mean bond length": {"bar": "missed, with an error in a change of 2.7% among films, against a bar of 2% and 22% for predicting no change", "least_change_taken_as_resolved": "4%"}, "mean coordination number": {"bar": "missed, with an error in a change of 13% (15% among films), against a bar of 10% and 69% for predicting no change", "least_change_taken_as_resolved": "17%"}}, "failed": {"Tauc gap, between like materials": "an error in a change of 29%, against a bar of 9% and 24% for predicting no change"}}, "atoms_in_the_cell": {"As": 16, "Sb": 32, "Te": 54}, "density_g_per_cm3": 5.838, "youngs_modulus_gpa": 24.03, "mean_coordination": 2.745, "mean_bond_length_angstrom": 2.845, "formation_energy_ev_per_atom": 0.041, "refractive_index": 5.024, "tauc_gap_ev": 0.499, "bulk_modulus_gpa": 20.916, "shear_modulus_gpa": 9.182, "hse06_gap_between_levels_at_gamma_ev": 0.316, "failures": ["It gave no response to a field. Its gap in r²SCAN is under 0.25 eV, which is too narrow for a finite field."], "structure_from_the_learned_potential": {"cubic_cell_side_angstrom": 14.914, "positions_angstrom": {"As": [[7.041, 8.903, 6.634], [11.287, 5.206, 8.023], [0.255, 14.791, 9.606], [11.33, 5.098, 0.713], [1.71, 13.026, 10.536], [0.697, 3.266, 12.534], [1.064, 9.447, 12.116], [5.078, 5.703, 5.034], [11.667, 6.912, 11.761], [13.369, 6.543, 8.019], [7.621, 14.898, 8.791], [7.074, 1.341, 14.575], [9.967, 7.657, 13.505], [2.255, 0.674, 6.421], [13.774, 3.977, 14.008], [2.177, 2.53, 14.378]], "Sb": [[10.94, 11.165, 12.507], [3.324, 10.913, 12.331], [14.446, 4.538, 6.404], [9.441, 6.252, 2.289], [10.546, 10.556, 1.767], [5.998, 10.302, 4.584], [13.156, 8.663, 5.439], [4.103, 4.442, 14.443], [2.44, 11.973, 8.17], [14.554, 11.324, 10.778], [13.852, 11.335, 2.254], [4.242, 4.204, 9.89], [3.456, 11.046, 1.565], [8.392, 14.747, 12.729], [12.156, 0.279, 12.254], [7.196, 10.969, 14.164], [6.967, 3.795, 4.617], [10.158, 3.042, 14.346], [5.667, 7.55, 11.53], [6.044, 2.028, 8.066], [12.339, 3.235, 2.453], [7.43, 14.202, 4.581], [1.802, 8.044, 9.922], [4.733, 7.393, 7.297], [10.356, 8.806, 8.087], [10.977, 14.411, 2.711], [2.116, 1.732, 8.915], [2.843, 4.7, 3.667], [10.67, 2.23, 5.84], [0.108, 6.866, 1.602], [4.955, 14.462, 14.697], [5.94, 2.81, 12.683]], "Te": [[0.063, 0.671, 12.36], [0.172, 3.875, 1.813], [0.472, 13.645, 6.883], [2.353, 12.69, 14.444], [7.071, 5.655, 0.693], [11.976, 9.128, 14.435], [12.186, 9.22, 10.565], [9.5, 12.195, 4.219], [0.176, 10.545, 4.618], [8.284, 3.808, 7.095], [3.155, 6.05, 11.899], [5.574, 12.682, 6.11], [12.252, 14.006, 9.458], [0.251, 13.863, 2.25], [4.658, 9.498, 9.692], [13.397, 12.566, 13.223], [0.626, 9.794, 0.642], [11.973, 8.176, 2.901], [6.177, 7.251, 3.295], [0.464, 9.873, 8.087], [12.441, 1.043, 0.313], [12.028, 4.912, 4.849], [4.651, 9.161, 14.104], [12.037, 2.7, 8.414], [9.888, 12.776, 10.226], [11.826, 10.761, 6.715], [9.583, 12.769, 14.747], [9.32, 14.562, 6.771], [5.075, 3.087, 1.891], [6.274, 12.907, 12.081], [8.525, 9.253, 11.94], [9.239, 1.726, 2.954], [14.617, 5.916, 10.184], [2.95, 6.739, 1.576], [14.609, 6.476, 13.678], [9.035, 7.593, 5.712], [8.107, 4.942, 13.051], [1.001, 6.545, 5.02], [4.22, 14.838, 9.22], [2.754, 5.042, 7.641], [3.446, 1.102, 12.509], [1.049, 2.116, 4.668], [3.495, 9.31, 5.415], [8.149, 10.587, 8.347], [8.39, 1.831, 10.453], [6.542, 5.784, 9.327], [3.639, 0.71, 2.149], [12.755, 0.46, 4.736], [9.843, 5.992, 10.103], [2.459, 12.905, 3.636], [8.348, 8.873, 1.35], [5.285, 1.616, 5.367], [11.822, 3.424, 12.041], [6.099, 12.461, 1.655]]}}, "structure_relaxed_by_dft": {"cubic_cell_side_angstrom": 15.05, "positions_angstrom": {"As": [[7.343, 8.845, 6.725], [11.338, 5.314, 7.917], [0.304, 14.939, 9.678], [11.268, 5.319, 0.76], [1.747, 13.163, 10.637], [0.6, 3.237, 12.525], [1.056, 9.526, 12.306], [4.933, 5.465, 5.043], [11.765, 6.97, 11.832], [13.379, 6.73, 7.863], [7.747, 0.099, 8.92], [7.269, 1.287, 14.464], [10.011, 7.631, 13.595], [2.447, 0.599, 6.484], [13.841, 4.015, 14.024], [2.057, 2.576, 14.458]], "Sb": [[10.956, 11.184, 12.66], [3.335, 10.972, 12.415], [14.496, 4.744, 6.32], [9.312, 6.244, 2.394], [10.49, 10.722, 2.063], [6.361, 10.453, 4.755], [13.667, 8.986, 5.381], [3.882, 4.568, 14.651], [2.436, 12.052, 8.26], [14.71, 11.416, 10.915], [13.969, 11.682, 2.226], [4.075, 4.345, 10.054], [3.539, 11.286, 1.661], [8.531, 14.583, 12.883], [12.349, 15.036, 12.413], [7.183, 10.975, 14.379], [6.999, 3.743, 4.597], [10.05, 3.325, 14.46], [5.652, 7.571, 11.712], [6.049, 2.078, 8.13], [12.273, 3.348, 2.434], [7.737, 14.099, 4.739], [1.724, 8.052, 10.054], [4.949, 7.27, 7.322], [10.767, 8.898, 8.059], [11.126, 14.627, 2.757], [2.275, 1.655, 8.983], [2.606, 4.513, 3.62], [10.753, 2.323, 5.876], [14.976, 6.869, 1.416], [5.004, 14.61, 14.609], [6.587, 2.656, 12.281]], "Te": [[0.086, 0.602, 12.558], [0.11, 3.898, 1.814], [0.484, 13.831, 7.048], [2.461, 12.782, 14.526], [6.834, 5.747, 1.043], [11.851, 9.189, 14.683], [12.325, 9.351, 10.751], [9.299, 11.669, 4.66], [0.402, 11.155, 4.549], [8.276, 3.923, 7.086], [3.035, 6.212, 12.152], [5.804, 12.725, 6.304], [12.463, 14.14, 9.657], [0.158, 14.277, 2.032], [4.689, 9.318, 9.69], [13.494, 12.541, 13.412], [0.543, 9.966, 0.693], [12.07, 8.482, 3.116], [5.735, 7.215, 3.315], [0.43, 9.939, 8.215], [12.802, 0.557, 0.671], [12.102, 5.083, 4.744], [4.664, 9.293, 14.283], [12.269, 2.87, 8.336], [10.03, 12.867, 10.262], [12.294, 11.0, 6.761], [9.586, 12.955, 15.009], [9.526, 14.843, 6.966], [5.044, 2.98, 1.843], [6.325, 12.795, 12.222], [8.53, 9.284, 12.138], [9.389, 1.811, 2.933], [14.513, 6.095, 10.138], [2.805, 6.648, 1.305], [14.594, 6.515, 13.63], [9.443, 7.844, 5.605], [8.097, 4.929, 13.169], [1.016, 6.644, 4.843], [4.381, 14.909, 9.307], [2.633, 5.503, 7.93], [3.532, 1.324, 12.643], [1.191, 2.117, 4.778], [3.744, 9.316, 5.676], [8.45, 10.516, 8.423], [8.871, 1.914, 10.48], [6.558, 5.655, 9.684], [3.447, 0.703, 1.793], [12.833, 0.532, 4.844], [10.001, 6.165, 10.023], [2.513, 13.191, 3.582], [8.367, 8.932, 1.607], [5.428, 1.511, 5.418], [11.898, 3.526, 12.263], [6.117, 12.622, 1.68]]}}, "run_times": ["melt and quench on a learned NEP in LAMMPS, and an anneal on PET-MAD-S 1.6, 6 runs (98 to 102 atoms): 1,042 to 1,368 s each on 4 vCPUs (AMD EPYC).", "r²SCAN+rVV10 relaxation in VASP, 6 runs (98 to 102 atoms): 749 to 1,853 s each on 16 vCPUs (AMD EPYC, Intel Xeon).", "r²SCAN response to a field in VASP, with no result, 3 runs: 125 to 5,120 s each on 16 vCPUs (AMD EPYC, Intel Xeon).", "r²SCAN+rVV10 elastic constants in VASP, 4 runs (98 to 102 atoms): 1,021 to 1,779 s each on 16 vCPUs (AMD EPYC).", "HSE06 levels in VASP, 4 runs (98 to 102 atoms): 179 to 278 s each on 16 vCPUs (AMD EPYC, Intel Xeon).", "r²SCAN optical spectrum in VASP, 4 runs (98 to 102 atoms): 513 to 777 s each on 16 vCPUs (AMD EPYC, Intel Xeon).", "r²SCAN response to a field in VASP (98 atoms): 5,618 s on 16 vCPUs (AMD EPYC).", "r²SCAN+rVV10 elastic constants in VASP, with no result, 2 runs: 1,196 to 1,338 s each on 16 vCPUs (AMD EPYC)."]}